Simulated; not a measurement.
{"formula": "Sr3RhCu", "space_group": "P2_1/m", "property": "relaxed structure and formation energy", "method": {"name": "r²SCAN", "program": "dft", "known_error": "On alloys and other crystals with few anions or none in our tests, it missed measured formation enthalpies by 0.05 eV per atom and volumes by 1.5% on average. Its competing phases and elements may have used any of our builds. Put on one zero, their energies agreed within 0.13 meV per atom in nine of ten, but about one magnetic run in fifty ended in another state."}, "notes": ["The hull is built from a list of measured and predicted phases of these elements, in the same method. Most of those were relaxed by a learned potential and then loosely by DFT, which in a few left the potential's cell as it was.", "In our tests the cohesive energies of 22 transition metals missed by 0.4 eV per atom on average, and a compound carries its elements' errors in proportion.", "The states at the Fermi level are averaged over about 0.1 eV.", "A label such as Sr1 counts that element's sites, in the structure's order.", "The formation energy is relative to fcc Sr (ferromagnetic in r²SCAN, unlike the real metal; the moments lower that metal by about 8 meV per Sr atom), fcc Rh and fcc Cu.", "Our list of phases has no other structure of this formula, so none was compared."], "values": {"formation_energy_eV_per_atom": -0.121, "energy_above_hull_meV_per_atom": 66, "cohesive_energy_eV_per_atom": 3.07, "band_gap_eV": 0.0, "states_at_fermi_level_per_eV_per_atom": 0.38, "unenhanced_sommerfeld_coefficient_mJ_per_K2_per_mol_of_atoms": 0.9, "density_g_per_cm3": 4.48, "volume_Å3_per_atom": 31.84, "magnetic_order": "none", "dimensions_of_bonding": 3, "is_polar": false, "nearest_neighbours_Å": {"Rh–Cu": 2.47, "Sr–Rh": 3.02}, "neighbours": {"Sr1": "3 Rh (2 at 3.02 and 1 at 3.53 Å), 2 Cu at 3.22 Å and 7 Sr at 3.84 to 4.01 Å", "Sr2": "2 Rh at 3.12 Å, 3 Cu (2 at 3.13 and 1 at 3.47 Å) and 8 Sr at 3.72 to 4.25 Å", "Sr3": "2 Rh at 3.11 Å, 2 Cu at 3.26 Å and 7 Sr at 3.72 to 4.06 Å", "Rh": "1 Cu at 2.47 Å and 7 Sr (6 at 3.02 to 3.12 and 1 at 3.53 Å)", "Cu": "1 Rh at 2.47 Å and 7 Sr at 3.13 to 3.47 Å"}, "lowest_mixture_of_other_formulas": [{"formula": "Sr2RhCu", "space_group": "R3m", "share_of_atoms": 0.64, "formation_energy_eV_per_atom": -0.218, "structure_is_from": "OQMD"}, {"formula": "Sr6Rh", "space_group": "Pnma", "share_of_atoms": 0.28, "formation_energy_eV_per_atom": -0.149, "structure_is_from": "Alexandria"}, {"formula": "SrCu", "space_group": "P6_3/mmc", "share_of_atoms": 0.08, "formation_energy_eV_per_atom": -0.076, "structure_is_from": "the Materials Project"}], "energy_above_that_mixture_meV_per_atom": 66}, "structure": {"cell": {"a": 7.145, "b": 4.248, "c": 10.675, "beta": 100.65}, "sites": [["Sr", "2e", 0.2172, 0.25, 0.0716], ["Sr", "2e", 0.2503, 0.25, 0.4362], ["Sr", "2e", 0.7612, 0.25, 0.2416], ["Rh", "2e", 0.923, 0.25, 0.7667], ["Cu", "2e", 0.5714, 0.25, 0.723]], "relaxed_in": "r²SCAN", "before_relaxation": {"source": "a calculated one from the Alexandria database", "space_group": "P2_1/m", "cell": {"a": 7.193, "b": 4.271, "c": 10.642, "beta": 99.85}, "sites": [["Sr", "2e", 0.2142, 0.25, 0.0716], ["Sr", "2e", 0.2444, 0.25, 0.4384], ["Sr", "2e", 0.755, 0.25, 0.2402], ["Rh", "2e", 0.9327, 0.25, 0.7652], ["Cu", "2e", 0.5759, 0.25, 0.7228]]}}, "notes_on_the_results": {"notes": ["DFT reaches this structure both by itself and after a learned potential has taken the relaxation's first steps. No distortion of lower symmetry was looked for, except any that an order of spins or orbitals brings, so the crystal may be unstable against one.", "No lower state came from starting with parallel spins."]}, "run_times": {"relaxation_and_ground_state": ["The learned potential PET-MAD, first guess at the structure, which DFT may not use (10 atoms): 13 s on 4 vCPUs (AMD EPYC).", "r²SCAN single point, 3 runs (10 atoms): from 15 s (100 k-points, light settings) to 27 s (36 k-points, spin-polarised) on 4 vCPUs (AMD EPYC), summing to 65 s.", "r²SCAN single point, 3 runs (10 atoms): from 11 s (100 k-points, spin-polarised, light settings) to 13 s (294 k-points) on 16 vCPUs (AMD EPYC), summing to 36 s.", "r²SCAN relaxation, 3 runs (10 atoms): from 9 s (48 k-points, 4 steps) to 21 s (120 k-points, 7 steps) on 16 vCPUs (AMD EPYC), summing to 42 s.", "r²SCAN single point with band energies (10 atoms, 144 k-points, bands at 206 k-points): 14 s on 16 vCPUs (AMD EPYC).", "Together these used 30 vCPU-minutes."]}}